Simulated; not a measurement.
{"formula": "Hf2Co3Si5", "space_group": "Cmc2_1", "property": "orbital make-up of the electronic states", "method": {"name": "r²SCAN, with Löwdin's projections of the states", "program": "our DFT code", "known_error": "In our tests on 61 crystals, our DFT code and VASP agreed within 0.05 eV on a centre and 1 point on a share nine times in ten, but another choice of orbitals often changes a share by 10 to 60% of itself, and typically moves a centre by 0.1 eV, or by 0.3 for an early metal's d and 0.7 for a metal's p."}, "notes": ["Our DFT code projects the states on free atoms' orbitals, made orthogonal by Löwdin's method, and our own script averages over energy, so counts and shares are approximate.", "A shell's centre is the mean energy of the middle 80% of its filled states, over all its element's atoms, and its marks are the means around their 10% and 90% points. Its count includes its share of the bonds, so a formally empty shell has one too.", "Energies are from the Fermi level, and states are counted down to −12 eV, or −17 for Hf 5d and Si 3p. A shell may have gaps between its marks, so its centre is a mean and needn't be a level. Weight in a distant band can pull a mark far out, and the centre too.", "Densities of states are of both spins, and are converged to about 5%, except beside narrow peaks and in dips. Those at the Fermi level are averaged over about 0.1 eV, so beside a steep edge they take in its tail.", "The rest of the states lies in shells that aren't named, such as most elements' outer s, or in no orbital, as between the atoms. Most metals' empty p shells aren't projected on, so their neighbours' counts and shares take in part of that weight.", "These states are calculated without spin–orbit coupling, which would split Hf 5d.", "The remaining notes are on the crystal's structure and ground state.", "r²SCAN puts the magnetic metals Cr, Fe and Co too low in energy beside many of their compounds, so one that has been made can seem unstable, most of all where that element is among its competing phases."], "values": {"filled_shells": {"Hf 5d": {"electrons_per_atom": 3.3, "centre_eV": -3.43, "lower_mark_eV": -8.4, "upper_mark_eV": -0.8}, "Co 3d": {"electrons_per_atom": 8.0, "centre_eV": -2.33, "lower_mark_eV": -4.5, "upper_mark_eV": -1.1}, "Si 3p": {"electrons_per_atom": 2.8, "centre_eV": -4.52, "lower_mark_eV": -8.9, "upper_mark_eV": -1.4}}, "states_at_the_fermi_level_per_eV_per_atom": 0.27, "mean_states_per_eV_per_atom_in_ranges_from_the_fermi_level": {"−1.5 to 0 eV": 0.58, "−0.3 to 0 eV": 0.26, "0 to 0.3 eV": 0.23, "0 to 1.5 eV": 0.4}, "shares_at_the_fermi_level_percent": {"Co 3d": 37, "Hf 5d": 29, "Si 3p": 22, "the rest": 12}, "states_at_the_fermi_level_per_eV_per_atom_of_its_element": {"Hf 5d": 0.4, "Co 3d": 0.33, "Si 3p": 0.12}}, "structure": {"cell": {"a": 3.812, "b": 22.441, "c": 6.236}, "sites": [["Hf", "4a", 0, 0.0238, 0], ["Hf", "4a", 0, 0.3259, 0.011], ["Co", "4a", 0, 0.1072, 0.2649], ["Co", "4a", 0, 0.2766, 0.4773], ["Co", "4a", 0, 0.4469, 0.2271], ["Si", "4a", 0, 0.0954, 0.6288], ["Si", "4a", 0, 0.2048, 0.1896], ["Si", "4a", 0, 0.2163, 0.7806], ["Si", "4a", 0, 0.3795, 0.5236], ["Si", "4a", 0, 0.4484, 0.8447]], "relaxed_in": "r²SCAN", "starting_structure": "a calculated one from the Alexandria database"}, "ground_state": {"method": "r²SCAN", "program": "our DFT code", "energy_above_hull_meV_per_atom": 47, "magnetic_order": "none"}, "notes_on_the_results": {"notes": ["Within 1.5 eV of the Fermi level the density of states, per eV and atom and averaged over about 0.1 eV, is highest (1.13) at the lower end of that range. Within 1.5 eV of the Fermi level it is lowest (0.080) at +0.45 eV."]}, "run_times": {"this_property": ["Our DFT code, r²SCAN single point with density of states (20 atoms, 600 k-points, 3,564-point k-mesh for the density of states): 3.8 min on 16 vCPUs (AMD EPYC)."]}}